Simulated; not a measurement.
{"formula": "Na2BiScS4", "space_group": "P2/m", "property": "electric field gradients and quadrupole couplings", "method": {"name": "r²SCAN", "program": "dft", "known_error": "In our tests on 74 crystals, 83 quadrupole couplings of various elements lay typically 10% from the measured ones, and within 25% four times in five, though small ones can be far off."}, "notes": ["The gradients are for atoms at rest. Vzz is the tensor's principal value of largest size. A coupling is the size of eQVzz/h, for the isotope's tabulated quadrupole moment Q (Stone, IAEA, INDC(NDS)-0833, 2021, and for Bi arXiv:2503.19488). A site's number counts its element's sites in the structure's order. The gradients are calculated with harder PAW data than usual, which can change the gradients at elements other than Bi by about a tenth.", "Spin–orbit coupling is left out, which can move the gradients at and beside Bi. In our tests it moved some heavy elements' by next to nothing, and Bi's in Bi₂Se₃ by over half.", "The remaining notes are on the crystal's structure and ground state.", "Without spin–orbit coupling, the gap in r²SCAN of a compound of Pb, Bi or Po can be far wider than the real one, as it is in PbTe and Bi₂Te₃.", "With spin–orbit coupling a gap in r²SCAN is usually too narrow, so it needn't be nearer the real one than the gap without."], "structure": {"cell": {"a": 6.835, "b": 3.898, "c": 6.996, "beta": 108.68}, "sites": [["Na", "1a", 0, 0, 0], ["Na", "1e", 0.5, 0.5, 0], ["Bi", "1f", 0, 0.5, 0.5], ["Sc", "1g", 0.5, 0, 0.5], ["S", "2m", 0.2635, 0, 0.7309], ["S", "2n", 0.2757, 0.5, 0.2799]], "relaxed_in": "r²SCAN", "starting_structure": "a calculated one from the Alexandria database"}, "values": {"sites": {"Na1": {"Vzz_1e21_V_per_m2": -0.2, "asymmetry": 0.12, "isotope": "23Na", "quadrupole_coupling_size_MHz": 0.505, "highest_NQR_line_MHz": 0.253}, "Na2": {"Vzz_1e21_V_per_m2": -0.27, "asymmetry": 0.66, "isotope": "23Na", "quadrupole_coupling_size_MHz": 0.668, "highest_NQR_line_MHz": 0.357}, "Bi": {"Vzz_1e21_V_per_m2": 2.93, "asymmetry": 0.02, "Vzz_axis": "at 50° to its shortest bond (to S)", "isotope": "209Bi", "quadrupole_coupling_size_MHz": 29.9, "highest_NQR_line_MHz": 4.99}, "Sc": {"Vzz_1e21_V_per_m2": 0.72, "asymmetry": 0.38, "isotope": "45Sc", "quadrupole_coupling_size_MHz": 3.82, "highest_NQR_line_MHz": 0.806}, "S1": {"Vzz_1e21_V_per_m2": -3.74, "asymmetry": 0.36, "isotope": "33S", "quadrupole_coupling_size_MHz": 6.27, "highest_NQR_line_MHz": 3.2}, "S2": {"Vzz_1e21_V_per_m2": 3.71, "asymmetry": 0.3, "isotope": "33S", "quadrupole_coupling_size_MHz": 6.23, "highest_NQR_line_MHz": 3.16}}}, "ground_state": {"method": "r²SCAN", "program": "dft", "energy_above_hull_meV_per_atom": 19, "magnetic_order": "none"}, "notes_on_the_results": {"notes": ["By Löwdin's projections, Bi's p orbital along the axis of Vzz holds 0.70 electrons, and the two across it 0.72 each on average. These counts move charge from anions to cations, so they compare only between sites with like neighbours, and to about 0.03 electron. In our tests an imbalance of under 0.2 electron followed the gradient poorly."]}, "run_times": {"this_property": ["r²SCAN single point with electric field gradients (8 atoms, 240 k-points, 800 eV cutoff): 47 s on 4 vCPUs (Intel Xeon).", "r²SCAN single point (8 atoms, 240 k-points): 28 s on 4 vCPUs (Intel Xeon).", "Together these used 5.0 vCPU-minutes."]}}